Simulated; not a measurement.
{"formula": "Ba3Ga(BO3)3", "space_group": "R-3", "property": "band gap under pressure", "method": {"name": "r²SCAN, from cells of slightly less and more volume with the shape and atoms relaxed, at 0 K", "program": "dft", "known_error": "In our tests of r²SCAN on nine mostly stiff crystals without moments, the gap's dE/d ln V was on average 1.0 eV from the measured one and its dE/dP 7 meV per GPa, though a soft crystal's error per GPa can be many times that."}, "notes": ["The remaining notes are on the crystal's structure and ground state.", "The gap in r²SCAN is typically 20 to 30% too narrow, by our tests."], "structure": {"cell": {"a": 12.63, "c": 9.124}, "sites": [["Ba", "18f", 0.0381, 0.4715, 0.3025], ["Ga", "3a", 0, 0, 0], ["Ga", "3b", 0, 0, 0.5], ["B", "18f", 0.0522, 0.1762, 0.2332], ["O", "18f", 0.0144, 0.2563, 0.1903], ["O", "18f", 0.0267, 0.8881, 0.1359], ["O", "18f", 0.0458, 0.1486, 0.3815]], "relaxed_in": "r²SCAN", "starting_structure": "a guess, made by putting other elements into another crystal's structure, and relaxing or resizing it with learned potentials"}, "values": {"gap_slope_with_pressure_meV_per_GPa": 68.7, "gap_slope_with_log_volume_eV": -6.46, "least_direct_gap_slope_with_log_volume_eV": -6.57, "hydrostatic_bulk_modulus_GPa": 94.0}, "ground_state": {"method": "r²SCAN", "program": "dft", "energy_above_hull_meV_per_atom": 0, "band_gap_eV": 4.77, "magnetic_order": "none"}, "notes_on_the_results": {"notes": ["With 2% less and more volume (steps of 0.02 in ln V), and the shape and atoms relaxed, the pressure changes by +1.97 and −1.79 GPa, which is a bulk modulus of 94.0 GPa. Each 1% of volume changes a by 0.40% and c by 0.20%.", "The r²SCAN gap changes by +129 meV when squeezed and by −129 meV when stretched, so dE/d ln V is −6.46 eV and dE/dP is 68.7 meV per GPa.", "The least direct gap changes by +132 meV when squeezed and by −131 meV when stretched, so its dE/d ln V is −6.57 eV and its dE/dP is 69.9 meV per GPa."]}, "run_times": {"this_property": ["r²SCAN relaxation in a fixed cell, 5 runs (32 atoms, 100 k-points): from 12 s (2 steps) to 25 s (5 steps) on 16 vCPUs (AMD EPYC), summing to 92 s.", "r²SCAN single point with band energies, 3 runs (32 atoms, 3×3×3 k-mesh, bands at 28 k-points): 9 to 10 s each on 16 vCPUs (AMD EPYC), summing to 29 s.", "Together these used 32 vCPU-minutes."]}}